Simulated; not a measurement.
{"formula": "La4CeN5", "space_group": "I4", "property": "orbital make-up of the electronic states", "method": {"name": "r²SCAN, with Löwdin's projections of the states", "program": "our DFT code", "known_error": "In our tests on 61 crystals, our DFT code and VASP agreed within 0.05 eV on a centre and 1 point on a share nine times in ten, but another choice of orbitals often changes a share by 10 to 60% of itself, and typically moves a centre by 0.1 eV, or by 0.3 for an early metal's d and 0.7 for a metal's p."}, "notes": ["Our DFT code projects the states on free atoms' orbitals, made orthogonal by Löwdin's method, and our own script averages over energy, so counts and shares are approximate.", "A shell's centre is the mean energy of the middle 80% of its filled states, over all its element's atoms, and its marks are the means around their 10% and 90% points. Its count includes its share of the bonds, so a formally empty shell has one too.", "What a shell has below the lowest energy that is counted, as in the 2s bands of N, O and F, is left out, so its count can be short.", "Energies are from the Fermi level, and states are counted down to −12 eV. A shell may have gaps between its marks, so its centre is a mean and needn't be a level. Weight in a distant band can pull a mark far out, and the centre too.", "Densities of states are of both spins, and are converged to about 5%, except beside narrow peaks and in dips. Those at the Fermi level are averaged over about 0.1 eV, so beside a steep edge they take in its tail.", "The rest of the states lies in shells that aren't named, such as most elements' outer s, or in no orbital, as between the atoms. Most metals' empty p shells aren't projected on, so their neighbours' counts and shares take in part of that weight.", "The d shells of La and Ce are wide enough to take in part of the neighbours' states, so their weight in the filled states and at the Fermi level can be too high.", "The f shell of La is empty in the free atom, so its count is mixed in from other states, and its weight in the filled states and at the Fermi level depends much on the projection.", "These states are calculated without spin–orbit coupling, which would split Ce 4f.", "The remaining notes are on the crystal's structure and ground state.", "r²SCAN leaves the 4f electron of trivalent Ce at the Fermi level, which can make an insulator a metal. A partly filled 4f shell has several states in r²SCAN, and a calculation can end in one that is up to 0.1 eV per atom above the lowest."], "values": {"filled_shells": {"La 5d": {"electrons_per_atom": 1.4, "centre_eV": -2.51, "lower_mark_eV": -3.5, "upper_mark_eV": -0.9}, "La 4f": {"electrons_per_atom": 0.2, "centre_eV": -2.22, "lower_mark_eV": -3.2, "upper_mark_eV": -1.4}, "Ce 5d": {"electrons_per_atom": 1.6, "centre_eV": -2.71, "lower_mark_eV": -3.5, "upper_mark_eV": -1.6}, "Ce 4f": {"electrons_per_atom": 0.9, "centre_eV": -1.71, "lower_mark_eV": -2.9, "upper_mark_eV": -0.1}, "N 2p": {"electrons_per_atom": 3.9, "centre_eV": -2.44, "lower_mark_eV": -3.4, "upper_mark_eV": -1.6}}, "states_at_the_fermi_level_per_eV_per_atom": 0.32, "mean_states_per_eV_per_atom_in_ranges_from_the_fermi_level": {"−1.5 to 0 eV": 0.17, "−0.3 to 0 eV": 0.22, "0 to 0.3 eV": 0.7, "0 to 1.5 eV": 1.13}, "shares_at_the_fermi_level_percent": {"La 5d": 48, "Ce 4f": 38, "Ce 5d": 5, "N 2p": 5, "La 4f": 4, "the rest": 1}, "states_at_the_fermi_level_per_eV_per_atom_of_its_element": {"La 5d": 0.38, "La 4f": 0.03, "Ce 5d": 0.16, "Ce 4f": 1.23, "N 2p": 0.03}}, "structure": {"cell": {"a": 8.276, "c": 5.256}, "sites": [["La", "8c", 0.1023, 0.2987, 0], ["Ce", "2a", 0, 0, 0.4909], ["N", "2a", 0, 0, 0.0272], ["N", "8c", 0.094, 0.2813, 0.5009]], "relaxed_in": "r²SCAN", "starting_structure": "a calculated one from the Alexandria database"}, "ground_state": {"method": "r²SCAN", "program": "our DFT code", "energy_above_hull_meV_per_atom": 2, "magnetic_order": "none"}, "notes_on_the_results": {"notes": ["Within 1.5 eV of the Fermi level the density of states, per eV and atom and averaged over about 0.1 eV, is highest (3.07) at +0.60 eV. It stays above half of that from +0.43 to +0.83 eV. Unaveraged, it is under 0.002, as in a gap or a very light band, from about −0.98 to −0.68 eV."]}, "run_times": {"this_property": ["Our DFT code, r²SCAN single point with density of states (10 atoms, 8×8×8 k-mesh, 15×15×15 k-mesh for the density of states): 53 s on 16 vCPUs (AMD EPYC)."]}}